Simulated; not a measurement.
{"formula": "RbTmSnCl6", "space_group": "P312", "property": "refractive index and optical absorption", "method": {"name": "r²SCAN+rVV10 by independent particles, moved to HSE06's gap, without excitons, local fields, phonons or spin–orbit coupling", "program": "our DFT code", "known_error": "We have no test with 4f electrons held in the core, and in our tests on 54 other crystals with direct gaps over 1.2 eV, it missed the refractive index measured below the gap by 3% on average."}, "notes": ["The 4f electrons of Tm are held in the core, so every transition from or to them is missing, and the real crystal can absorb light below these onsets.", "The onsets rest on HSE06's gap, which is too narrow in such halides, and leave out excitons, which lower a real edge and so take back part of that error. In our tests on five, that gap lay from 1.5 eV under the measured edge of absorption to 0.3 above it.", "Coordinates of k are in the reciprocal axes of the conventional cell.", "The remaining notes are on the crystal's structure and ground state.", "Tm is calculated as trivalent, with its 4f electrons held in the core, so their moment and levels are left out. Its PAW file is pslibrary's, regenerated with an added f projector that was set by agreement with VASP.", "Tm's empty 4f level may really lie below the conduction band, and narrow the gap.", "The gap in r²SCAN+rVV10 is usually too narrow, unless a real 4f level lies inside it.", "With spin–orbit coupling a gap in r²SCAN+rVV10 is usually too narrow, so it needn't be nearer the real one than the gap without.", "The ground state's values with spin–orbit coupling are our DFT code's without it, plus the changes that VASP finds in r²SCAN, since our DFT code can't add it with our PAW files that hold 4f electrons in the core."], "caution": "Some of these results are doubtful; see the notes after them.", "values": {"refractive_index_at_long_wavelengths": 1.78, "electronic_permittivity": 3.17, "refractive_index_at_589_nm": 1.83, "refractive_index_at_589_nm_by_polarisation": {"across c": 1.85, "along c": 1.78}, "birefringence_at_long_wavelengths": 0.055, "birefringence_at_589_nm": 0.063, "abbe_number": 23, "onset_of_direct_absorption_at_1_per_μm_eV": 4.88, "onset_above_band_gap_eV": 0.12, "onset_of_direct_absorption_at_10_per_μm_eV": 4.91, "direct_absorption_at_589_nm_per_μm": 0, "efficiency_of_an_ideal_solar_cell_0.5_μm_thick_by_direct_absorption_percent": 0.0}, "structure": {"cell": {"a": 7.161, "c": 6.652}, "sites": [["Rb", "1a", 0, 0, 0], ["Tm", "1d", "1/3", "2/3", 0.5], ["Sn", "1f", "2/3", "1/3", 0.5], ["Cl", "6l", 0.0245, 0.3851, 0.2741]], "relaxed_in": "r²SCAN+rVV10", "starting_structure": "a calculated one from the Alexandria database"}, "ground_state": {"method": "r²SCAN+rVV10", "program": "our DFT code", "energy_above_hull_meV_per_atom": 46, "magnetic_order_without_4f_moments": "none"}, "notes_on_the_results": {"notes": ["Every transition is moved up by 0.60 eV, which makes the least direct gap 4.88 eV, as in HSE06. The band gap in HSE06 is 4.76 eV, and without phonons nothing is absorbed between the two.", "The transition across r²SCAN+rVV10's least direct gap, at a point near k = (0.67, −0.33, 0.24), is allowed: its Kane energy 2|p|²/m is 2.25 eV, as a mean over polarisations (3.4 across c and 0.00 along c). Another strong transition lies only 0.12 eV higher, and isn't counted.", "Up to 12 eV, the mean ε₂, smoothed by 0.1 eV, has peaks of 6.8 at 5.3 eV, 5.9 at 7.6 eV and 3.1 at 11.1 eV.", "Spin–orbit coupling, which is left out, narrows the least direct gap by an estimated 0.27 eV, and may move the onsets by as much.", "The remaining notes are on the crystal's structure and ground state.", "The ground state's band edges weren't searched for again with spin–orbit coupling, so its gap with that may be too wide."]}, "run_times": {"this_property": ["Our DFT code, HSE06 single point with band energies (9 atoms, 3×3×3 k-mesh, bands at 5 k-points): 37 s on 16 vCPUs (AMD EPYC).", "Our DFT code, r²SCAN+rVV10 single point with independent-particle optics (9 atoms, 80 k-points, 95 bands, k·p interpolation between the k-points): 53 s on 4 vCPUs (Intel Xeon).", "Our DFT code, r²SCAN+rVV10 single point with independent-particle optics (9 atoms, 80 k-points, 1 k-point for the optics, 30 empty bands): 40 s on 4 vCPUs (Intel Xeon).", "Together these used 16 vCPU-minutes."]}}